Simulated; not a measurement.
{"formula": "Ni(O2)F", "space_group": "C222_1", "property": "electric field gradients and quadrupole couplings", "method": {"name": "r²SCAN+U (U = 2.4 eV on Ni)", "program": "our DFT code", "known_error": "In our tests on 74 crystals, none a known magnet or with a U, 83 quadrupole couplings lay typically 10% from the measured ones, but small ones can be far off, and in four salts with nearly degenerate d orbitals Fe's Mössbauer splittings were mostly 1.6 to 3 times too large."}, "notes": ["The gradients are for atoms at rest. Vzz is the tensor's principal value of largest size. A coupling is the size of eQVzz/h, for the isotope's tabulated quadrupole moment Q (Stone, IAEA, INDC(NDS)-0833, 2021).", "The gradient at Ni is less sure than the known error says. In our repeats of gradients over 0.3 × 10²¹ V/m² that passed our other checks, our DFT code's and VASP's sizes differed by over a quarter at 17 of 48 sites of Ni and 12 of 44 of Ir, against 4% of all others.", "The gradients are those of the magnetic state, whose order, uneven filling of the orbitals or slight distortion can give a site a gradient or an asymmetry that the structure's symmetry forbids. Where it makes a site's atoms differ, the largest is given. An NQR line leaves out the hyperfine field of that order, which would split it.", "The remaining notes are on the crystal's structure and ground state.", "The crystal's O₂ or O₃ groups have unpaired electrons, which r²SCAN+U spreads into a band. The superoxides of K, Rb and Cs are really insulators (Kováčik et al., 2012, arXiv:1206.1423), and this crystal may well be one too.", "r²SCAN+U can choose the wrong magnetic order, or give one to a crystal that really has none."], "caution": "Some of these results are doubtful; see the notes after them.", "values": {"sites": {"Ni": {"Vzz_1e21_V_per_m2": 6.87, "asymmetry": 0.22, "isotope": "61Ni", "quadrupole_coupling_size_MHz": 26.9, "highest_NQR_line_MHz": 13.6}, "O": {"Vzz_1e21_V_per_m2": 22.3, "asymmetry": 0.45, "Vzz_axis": "towards a neighbouring O", "isotope": "17O", "quadrupole_coupling_size_MHz": 13.8, "highest_NQR_line_MHz": 3.99}, "F": {"Vzz_1e21_V_per_m2": 11.0, "asymmetry": 0.41}}}, "structure": {"cell": {"a": 5.266, "b": 6.251, "c": 4.828}, "sites": [["Ni", "4b", 0, 0.1991, 0.25], ["O", "8c", 0.158, 0.3954, 0.9788], ["F", "4a", 0.1514, 0, 0]], "relaxed_in": "r²SCAN+U (U = 2.4 eV on Ni)", "starting_structure": "a calculated one from the Alexandria database"}, "ground_state": {"method": "r²SCAN+U", "program": "our DFT code", "energy_above_hull_meV_per_atom": 190, "magnetic_order": "ferromagnetic"}, "notes_on_the_results": {"notes": ["By Löwdin's projections, O's p orbital along the axis of Vzz holds 1.11 electrons, and the two across it 1.70 each on average. These counts move charge from anions to cations, so they compare only between sites with like neighbours, and to about 0.03 electron. In our tests such counts followed large changes of a gradient, but not always those of about 10%.", "At Ni and F, a coarser mesh of k-points may change the gradient by up to a quarter, or by 0.04 × 10²¹ V/m² where it is small.", "The remaining notes are on the crystal's structure and ground state.", "Another structure of this formula, one from Alexandria in space group Pmn2_1, lies 82 meV per atom below the crystal.", "The electrons with a U may settle in several states, and this is the lowest that a search found in this cell."]}, "run_times": {"this_property": ["Our DFT code, r²SCAN+U single point with electric field gradients, 2 runs (8 atoms, spin-polarised): 51 s (2,304 k-points) and 2.1 min (5,200 k-points) on 16 vCPUs (AMD EPYC).", "Our DFT code, r²SCAN+U single point (8 atoms, 1,152 k-points, spin-polarised): 44 s on 16 vCPUs (AMD EPYC).", "Together these used 58 vCPU-minutes."]}}